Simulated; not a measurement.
{"formula": "Sm4N2S3", "space_group": "C2/m", "property": "vacancy", "of": {"defect": "S vacancy", "site": ["S", "4i", 0.1698, 0, 0.781], "charge": 0}, "method": {"name": "r²SCAN supercell, relaxed in a fixed cell", "program": "our DFT code", "known_error": "In 25 pure metals the vacancy's energy was 0.3 eV from the measured one on average and up to 1.1 eV off, and five vacancies other than O's in compounds with a gap were 0.2 to 1.1 eV too low; no alloy or metallic compound was checked, and of magnetic compounds only two oxides, whose O vacancies were 0.3 and 0.9 eV too high."}, "notes": ["It is in a supercell of 63 atoms that repeats every 10.1 Å.", "The 4f electrons of Sm are held in the core, so a vacancy's electrons or holes can't change their number here. If they do in the real crystal, the vacancy takes less energy.", "In the compound the chemical potential of S is at most its element's, and wherever it is lower, the vacancy costs less by as much.", "Only the neutral defect was calculated, though in a crystal with a gap a charged one may cost less.", "An element's sites are numbered in the order in which the structure lists them.", "The remaining notes are on the crystal's structure and ground state.", "Sm is calculated as trivalent, with its 4f electrons held in the core, so their moment and levels are left out. Its PAW file is pslibrary's, regenerated with an added f projector that was set by agreement with VASP.", "Sm's empty 4f level may really lie below the conduction band, and narrow the gap.", "The gap in r²SCAN is typically 20 to 30% too narrow, by our tests."], "caution": "The crystal's structure or ground state is in some doubt; see the notes after the results.", "structure": {"cell": {"a": 13.246, "b": 3.927, "c": 10.137, "beta": 128.82}, "sites": [["Sm", "4i", 0.2439, 0, 0.3529], ["Sm", "4i", 0.4367, 0, 0.1441], ["N", "4i", 0.3543, 0, 0.6397], ["S", "2a", 0, 0, 0], ["S", "4i", 0.1698, 0, 0.781]], "relaxed_in": "r²SCAN", "starting_structure": "a measured one from the Crystallography Open Database"}, "values": {"formation_energy_with_its_atom_put_in_its_element_eV": 4.88, "the_same_with_no_atom_moved_eV": 5.03, "element_as": "orthorhombic S₈ (space group Fddd)", "change_of_net_moment_without_4f_moments_muB": null}, "ground_state": {"method": "r²SCAN", "program": "our DFT code", "energy_above_hull_meV_per_atom": 0, "magnetic_order_without_4f_moments": "none"}, "notes_on_the_results": {"notes": ["Of the sites that DFT relaxed, the cheapest is S2.", "Relaxing moves the nearest atoms: 5 Sm by 0.08 Å outwards.", "It has a moment of 1.10 μB. This cell's electrons don't divide between the spins in whole numbers, as a lone defect's would, so its moment is unsure. The crystal's gap in r²SCAN is 1.56 eV, and the vacancy leaves 1.0 electrons in it, about 0.7 eV above the valence band, and 1.0 electrons in levels about 0.1 eV under the conduction band. In so small a cell, the vacancy's energy can lie 0.5 eV from a lone one's.", "A learned potential (PET-OMat) gave DFT its first guesses, and found no other low minimum by pushing the atoms around this vacancy. Also relaxed: S1, 0.19 eV higher (its largest move is N's 0.04 Å and its highest filled level lies about 1.2 eV above the valence band).", "The remaining notes are on the crystal's structure and ground state.", "Learned potentials relaxed some other structures of this formula and put them higher, and DFT didn't calculate them, so one may still be lower."]}, "run_times": {"this_property": ["The learned potential PET-OMat, relaxations of a supercell with a vacancy (62 atoms, 2 defect positions): 39 s on 16 vCPUs (Intel Xeon).", "Our DFT code, r²SCAN relaxation in a fixed cell, 4 runs (6 k-points): from 29 s (63 atoms, 4 steps) to 46 s (62 atoms, spin-polarised, 7 steps) on 16 vCPUs, summing to 2.6 min.", "Our DFT code, r²SCAN single point, 7 runs (62 atoms): from 17 s (6 k-points) to 2.5 min (6 k-points, spin-polarised) on 16 vCPUs (Intel Xeon), summing to 9.0 min.", "Our DFT code, r²SCAN single point, 2 runs (9 atoms): 8 s (42 k-points) and 13 s (84 k-points) on 4 vCPUs (Intel Xeon).", "Together these used 3.3 vCPU-hours.", "Its runs, timed or not, include those on the perfect crystal, but not any shared ones behind its element's energy."]}}